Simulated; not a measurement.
{"formula": "C8H9BrF3NO", "space_group": "P1", "property": "spin–orbit splittings at the band edges", "method": {"name": "r²SCAN with spin–orbit coupling", "program": "dft", "known_error": "In our tests on 11 semiconductors with no atom heavier than tellurium, r²SCAN's split-off energies were typically 5% under the measured ones (in Carrier and Wei, arXiv:cond-mat/0403409), while its gaps are usually too narrow, and its spin splittings have had only one test against measurement (Sakano et al., arXiv:1205.3005)."}, "notes": ["The bands, and so the gap, were made self-consistent with spin–orbit coupling, with no atom moved.", "Coordinates of k are in the reciprocal axes of the conventional cell.", "The remaining notes are on the crystal's structure and ground state.", "In a crystal of molecules, the gap in r²SCAN+rVV10 was typically 35 to 45% narrower than by G₀W₀ in our tests."], "caution": "The crystal's structure or ground state is in some doubt; see the notes after the results.", "structure": {"cell": {"a": 4.954, "b": 7.467, "c": 13.318, "alpha": 102.26, "beta": 92.65, "gamma": 106.15}, "sites": [["C", "1a", 0, 0, 0], ["C", "1a", 0.0297, 0.9587, 0.4654], ["C", "1a", 0.0701, 0.3502, 0.3986], ["C", "1a", 0.1047, 0.4802, 0.3234], ["C", "1a", 0.174, 0.1399, 0.9664], ["C", "1a", 0.2308, 0.7697, 0.902], ["C", "1a", 0.2902, 0.9011, 0.8277], ["C", "1a", 0.3666, 0.113, 0.8847], ["C", "1a", 0.5399, 0.4031, 0.6808], ["C", "1a", 0.583, 0.2983, 0.7657], ["C", "1a", 0.6476, 0.2579, 0.2284], ["C", "1a", 0.7057, 0.1159, 0.262], ["C", "1a", 0.819, 0.4636, 0.2688], ["C", "1a", 0.8986, 0.8422, 0.5437], ["C", "1a", 0.9435, 0.1386, 0.3421], ["C", "1a", 0.9778, 0.7927, 0.9585], ["H", "1a", 0.1074, 0.0858, 0.304], ["H", "1a", 0.102, 0.8691, 0.7733], ["H", "1a", 0.1916, 0.6208, 0.8602], ["H", "1a", 0.2117, 0.6284, 0.364], ["H", "1a", 0.1634, 0.2426, 0.7866], ["H", "1a", 0.2718, 0.366, 0.4415], ["H", "1a", 0.2381, 0.4392, 0.2649], ["H", "1a", 0.4146, 0.805, 0.9593], ["H", "1a", 0.4623, 0.881, 0.7824], ["H", "1a", 0.4748, 0.2251, 0.1679], ["H", "1a", 0.5857, 0.1625, 0.921], ["H", "1a", 0.6455, 0.9978, 0.4333], ["H", "1a", 0.6996, 0.538, 0.3213], ["H", "1a", 0.7811, 0.7221, 0.9068], ["H", "1a", 0.8443, 0.5339, 0.2041], ["H", "1a", 0.9294, 0.3871, 0.455], ["H", "1a", 0.8744, 0.0358, 0.0616], ["H", "1a", 0.9579, 0.7219, 0.023], ["O", "1a", 0.2816, 0.9872, 0.4553], ["O", "1a", 0.8211, 0.2891, 0.7872], ["N", "1a", 0.3543, 0.2287, 0.8098], ["N", "1a", 0.8487, 0.0204, 0.4156], ["Br", "1a", 0.2113, 0.4018, 0.0306], ["Br", "1a", 0.4914, 0.8554, 0.1999], ["F", "1a", 0.0743, 0.753, 0.574], ["F", "1a", 0.2675, 0.3719, 0.648], ["F", "1a", 0.6696, 0.3475, 0.5994], ["F", "1a", 0.6513, 0.7094, 0.5033], ["F", "1a", 0.6556, 0.5937, 0.7165], ["F", "1a", 0.8475, 0.959, 0.6277]], "relaxed_in": "r²SCAN+rVV10", "starting_structure": "a measured one from the Crystallography Open Database"}, "values": {"r²SCAN_gap_without_the_coupling_eV": 4.35, "r²SCAN_gap_with_the_coupling_eV": 4.34, "valence_top_at": "near k = (0, 0, 0.17)", "conduction_bottom_at": "zone-boundary point k = (0, 0.5, 0)", "valence_spin_splitting_meV": 0, "valence_spin_splitting_coefficient_α_eV_Å": "under 0.05", "conduction_spin_splitting_meV": 0, "conduction_spin_splitting_coefficient_α_eV_Å": "under 0.05"}, "ground_state": {"method": "r²SCAN+rVV10", "program": "dft", "energy_above_hull_meV_per_atom": 280, "magnetic_order": "none"}, "notes_on_the_results": {"notes": ["Without the coupling, the conduction edge at the zone-boundary point k = (0, 0.5, 0) has three levels within 245 meV. With it, the second pair of levels there lies 147 meV higher than the first, and the third 244 meV higher. The closest fit to one threefold level has a split-off energy of under 1 meV. That doesn't count as a value, since unrelated levels can fit so small an energy by chance.", "Without the coupling, the valence edge isn't a threefold level that lies clear of the other bands, so it gets no split-off energy.", "Spins at the valence edge: the band's two branches lie within 1 meV of each other. Near Γ they have no splitting that is linear in k, or one with a coefficient under 0.05 eV Å. The fit gives about 0.034, which is too small to be resolved here.", "Spins at the conduction edge: the band's two branches lie within 1 meV of each other. Near the zone-boundary point k = (0, 0.5, 0) they have no splitting that is linear in k, or one with a coefficient under 0.05 eV Å. The fit gives about 0.026, which is too small to be resolved here.", "The remaining notes are on the crystal's structure and ground state.", "The crystal's relaxation moved far from the starting structure.", "Its volume ends 8% smaller than in the measured structure from which it began. The calculation leaves out thermal and zero-point expansion."]}, "run_times": {"this_property": ["r²SCAN single point, 2 runs (46 atoms): 11 s (24 k-points) and 32 s (112 k-points) on 16 vCPUs (AMD EPYC).", "r²SCAN single point with band energies, 3 runs (46 atoms, 24 k-points): from 19 s (bands at 30 k-points) to 43 s (bands at 107 k-points) on 16 vCPUs, summing to 91 s.", "r²SCAN+SOC single point with band energies (46 atoms, 24 k-points, with a search for the band edges over many further k-points): 68 s on 16 vCPUs (AMD EPYC).", "Together these used 54 vCPU-minutes."]}}